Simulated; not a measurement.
{"formula": "Nb2Ru3In", "space_group": "P4/mmm", "property": "Bader charges", "method": {"name": "r²SCAN, with Bader's analysis of the density", "program": "our DFT code", "known_error": "In our tests on over 100 crystals, our DFT code's and VASP's mean charges of an element differed by 0.01 e in the median, and by about 0.3 e at most, in perchlorates, where our DFT code's match a calculation with all the electrons."}, "notes": ["Sites are numbered by element in the order of the structure's list, and are given only where an element's atoms differ by 0.05 e or more.", "A Bader charge is not an oxidation state: in a salt it's usually smaller, and in an alloy it also counts how the atoms share the space.", "Our own script averages the atoms' charges, and gives any maximum of the density on a bond between two like atoms of a non-metal or metalloid to those atoms.", "Electrons between the atoms, as in an electride, count as an atom's unless the density has a maximum there."], "caution": "The crystal's structure or ground state is in some doubt; see the notes after the results.", "values": {"mean_charges_e": {"Nb": 1.24, "Ru": -0.98, "In": 0.46}, "charges_of_unlike_sites_e": {"Ru1": -1.08, "Ru2": -0.93}, "mean_basin_volumes_Å3": {"Nb": 12.9, "Ru": 18.2, "In": 15.8}}, "structure": {"cell": {"a": 3.185, "c": 9.479}, "sites": [["Nb", "2g", 0, 0, 0.1657], ["Ru", "1c", 0.5, 0.5, 0], ["Ru", "2h", 0.5, 0.5, 0.3192], ["In", "1b", 0, 0, 0.5]], "relaxed_in": "r²SCAN", "starting_structure": "a calculated one from the Alexandria database"}, "ground_state": {"method": "r²SCAN", "program": "our DFT code", "energy_above_hull_meV_per_atom": 45, "magnetic_order": "antiferromagnetic", "kind_of_order_is_decided_in_this_method": false}, "notes_on_the_results": {"notes": ["The remaining notes are on the crystal's structure and ground state.", "The magnetic order is undecided, since the lowest states are too close to rank with confidence. DFT often gives a metal weak moments that the real one lacks, so this one's may not be real.", "The ground state leaves out spin–orbit coupling, which is strong on Ru, and can change or remove the moments, and with them the order and any gap."]}, "run_times": {"this_property": ["Our DFT code, r²SCAN single point with Bader charges (12 atoms, 484 k-points, spin-polarised): 26 s on 16 vCPUs (AMD EPYC)."]}}